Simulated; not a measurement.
{"formula": "V4Rh5As5", "space_group": "I-4", "property": "relaxed structure and formation energy", "method": {"name": "r²SCAN", "program": "dft", "known_error": "On compounds other than oxides and halides in our tests, it missed measured formation enthalpies by 0.06 eV per atom and volumes by 1.6% on average. Its competing phases and elements may have used any of our builds. Put on one zero, their energies agreed within 0.13 meV per atom in nine of ten, but about one magnetic run in fifty ended in another state."}, "notes": ["A learned potential took the relaxation's first steps, and DFT finished it. No distortion of lower symmetry was looked for, except any that an order of spins or orbitals brings, so the crystal may be unstable against one.", "The hull is built from a list of measured and predicted phases of these elements, in the same method. Most of those were relaxed by a learned potential and then loosely by DFT, which in a few left the potential's cell as it was.", "In our tests the cohesive energies of 22 transition metals missed by 0.4 eV per atom on average, and a compound carries its elements' errors in proportion.", "A label such as Rh1 counts that element's sites, in the structure's order.", "The formation energy is relative to bcc V, fcc Rh and black As (not its usual form).", "Our list of phases has no other structure of this formula, so none was compared."], "caution": "Some of these results are doubtful; see the notes after them.", "values": {"formation_energy_eV_per_atom": -0.528, "energy_above_hull_meV_per_atom": 79, "cohesive_energy_eV_per_atom": 4.83, "band_gap_eV": 0.63, "gap_is_direct": false, "least_direct_gap_eV": 0.9, "density_g_per_cm3": 7.68, "volume_Å3_per_atom": 16.89, "magnetic_order": "none", "dimensions_of_bonding": 3, "is_polar": false, "nearest_neighbours_Å": {"V–Rh": 2.42, "Rh–As": 2.44}, "neighbours": {"V": "4 Rh at 2.42 to 2.50 Å and 6 As at 2.82 to 2.98 Å", "Rh1": "4 V at 2.50 Å and 4 As at 2.51 Å [RhAs₄ tetrahedron]", "Rh2": "3 V (1 at 2.42, 1 at 2.43 and 1 at 2.44 Å) and 4 As (1 at 2.44, 2 at 2.49 and 1 at 2.53 Å) [RhAs₄ tetrahedron, angles 102 to 116°]", "As1": "4 Rh at 2.53 Å and 4 V at 2.85 Å", "As2": "4 Rh (1 at 2.44, 2 at 2.49 and 1 at 2.51 Å) and 5 V at 2.82 to 2.98 Å"}, "shortest_distances_of_other_pairs_Å": {"Rh–Rh": 3.93}, "lowest_mixture_of_other_formulas": [{"formula": "VRhAs", "space_group": "Pnma", "share_of_atoms": 0.857, "formation_energy_eV_per_atom": -0.618, "structure_is_from": "the Materials Project"}, {"formula": "RhAs2", "space_group": "P2_1/c", "share_of_atoms": 0.071, "formation_energy_eV_per_atom": -0.568, "structure_is_from": "the Materials Project"}, {"formula": "Rh2As", "space_group": "Fm-3m", "share_of_atoms": 0.071, "formation_energy_eV_per_atom": -0.525, "structure_is_from": "the Materials Project"}], "energy_above_that_mixture_meV_per_atom": 79}, "structure": {"cell": {"a": 9.044, "c": 5.782}, "sites": [["V", "8g", 0.0992, 0.2004, 0.2532], ["Rh", "2a", 0, 0, 0], ["Rh", "8g", 0.107, 0.7125, 0.4814], ["As", "2c", 0, 0.5, 0.25], ["As", "8g", 0.091, 0.2112, 0.7567]], "relaxed_in": "r²SCAN", "before_relaxation": {"source": "a calculated one from the Open Quantum Materials Database", "space_group": "I-4", "cell": {"a": 9.088, "c": 5.809}, "sites": [["V", "8g", 0.0991, 0.2001, 0.2535], ["Rh", "2a", 0, 0, 0], ["Rh", "8g", 0.1071, 0.7125, 0.4804], ["As", "2c", 0, 0.5, 0.25], ["As", "8g", 0.0905, 0.2113, 0.7575]]}}, "notes_on_the_results": {"notes": ["With a gap as narrow as this crystal's, r²SCAN can put the wrong valley lowest, as it does in Ge.", "Through its 6 As, V shares faces with 4 Rh, edges with 9 V, and corners with 5 V (V–As–V 175 to 179°) and 12 Rh. Through its 4 As, Rh1 shares faces with 4 V, and corners with 8 V and 12 Rh (Rh–As–Rh 105 to 109°). Through its 4 As, Rh2 shares faces with 3 V, and corners with 10 V and 12 Rh (Rh–As–Rh 105 to 121°).", "No moments survive from a start with parallel spins.", "The band gap is indirect, from the zone-boundary point k = (0.5, 0, 0.5) to the zone-boundary point k = (0.5, 0.5, 0). The least direct gap lies at the zone-boundary point k = (0.5, 0.5, 0). Here k is in the reciprocal axes of the conventional cell.", "At its size, the gap in r²SCAN is typically 20 to 40% too narrow, by our tests, and can be under half the real one."]}, "run_times": {"relaxation_and_ground_state": ["The learned potential PET-OMat, first guess at the structure, which DFT may not use (14 atoms): 8 s on 4 vCPUs (Intel Xeon).", "r²SCAN single point, 3 runs (14 atoms): from 17 s (160 k-points) to 24 s (45 k-points, spin-polarised) on 4 vCPUs (Intel Xeon), summing to 64 s.", "r²SCAN relaxation (14 atoms, 96 k-points, 5 steps): 15 s on 16 vCPUs (Intel Xeon).", "r²SCAN single point with band energies (14 atoms, 96 k-points, bands at 92 k-points): 10 s on 16 vCPUs (AMD EPYC).", "r²SCAN single point with band energies, 2 runs (14 atoms, 96 k-points): 20 s (bands at 13 k-points) and 66 s (bands at 45 k-points) on 4 vCPUs (Intel Xeon).", "Together these used 17 vCPU-minutes."]}}